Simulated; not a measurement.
{"formula": "Ga5P3Se3", "space_group": "Pmm2", "property": "point defect", "of": {"defect": "P vacancy", "site": ["P", "1c", 0.5, 0, 0.7516]}, "method": {"name": "DD-RSH-CAM supercell at one k-point, with the atoms held where r²SCAN left them after a search in PBEsol, and corrected for its size", "program": "VASP 6.6.1, with our DFT code for the band gap and the permittivities, and pydefect 0.10.1 for the correction", "known_error": "Seven anion vacancies' levels were 0.2 eV from measured ones on average."}, "notes": ["VASP then ran DD-RSH-CAM on four of the defect's structures and on the perfect cell, with the atoms held. Those are the states that were stable in r²SCAN or might become so, and the hybrid hasn't tested any other charge. The valence-band top is the perfect cell's highest level, moved by r²SCAN's step from its k-point to the true top, and the gap of 1.8 eV is DD-RSH-CAM's by our DFT code. DD-RSH-CAM's share of exact exchange falls from 100% at short range to 12% at long range, which is the inverse of the crystal's electronic permittivity, and is half way between at 0.4 Å."], "caution": "Some of these results are doubtful; see the notes after them.", "structure": {"cell": {"a": 3.86, "b": 11.578, "c": 5.509}, "sites": [["Ga", "1a", 0, 0, 0], ["Ga", "2g", 0, 0.3365, 0.0084], ["Ga", "2h", 0.5, 0.1632, 0.4969], ["P", "1c", 0.5, 0, 0.7516], ["P", "2g", 0, 0.1667, 0.2493], ["Se", "1b", 0, 0.5, 0.2591], ["Se", "2h", 0.5, 0.3412, 0.7306]], "relaxed_in": "r²SCAN", "starting_structure": "a calculated one, made by putting other elements into a structure from the Materials Project or the Crystallography Open Database and relaxing it with the learned potential PET-OMat"}, "values": {"stable_charges": null, "transition_levels": null}, "ground_state": {"method": "r²SCAN", "program": "our DFT code", "energy_above_hull_meV_per_atom": 6, "magnetic_order": "none"}, "notes_on_the_results": {"notes": ["Charges from +3 to −3 were calculated, in a supercell of 55 atoms whose images lie 9.5 Å apart. There, at one mean-value k-point, away from Γ, VASP relaxed 20 defect structures with PBEsol, and then, with r²SCAN, the best at each charge that the defect held. A relaxation stops, often at its first step in the second functional, once it is predicted to gain under 4 meV more in the first or 8 meV in the second, and that gain is counted. One that runs out of steps may have up to 50 meV left. The size correction (after Kumagai and Oba) uses a static permittivity of 10.4 to 11.9 by axis. Of two sites it is on the one that is lowest at a charge of +3, by 0.22 eV in PBEsol. Its other charges were started only there, and on another site its levels may differ.", "Its levels in DD-RSH-CAM aren't settled, since at a charge of 0 a carrier has a wide orbital, which in so small a cell gains up to 0.2 eV too much by exchange with itself.", "Counting from the valence-band top, the study from r²SCAN's energies, in HSE06's gap of 1.6 eV, has (0/−1) at 0.36 eV; (−1/−2) at 1.46 eV; (−2/−3) at 1.48 eV. That puts (0/−1) 1.23 eV, (−1/−2) 0.13 eV and (−2/−3) 0.11 eV below HSE06's conduction-band bottom. That study's energy at a charge of 0 isn't plain r²SCAN's, whose self-interaction tends to spread a carrier. The trapped hole's energy is taken from its orbital, as calculated in the same structure without that carrier.", "These further numbers aren't settled. By DD-RSH-CAM's own states, at 0, −1, −2 and −3, (0/−1) lies 0.41 eV above the valence-band top, and (−1/−3) lies 0.08 eV below the conduction-band bottom. The energy of so spread a hole depends on the cell. At its one k-point, the perfect crystal's highest filled level lies 0.10 eV below the valence-band top, and the hole gains up to 0.21 eV by exchange with itself.", "The remaining notes are on the crystal's structure and ground state.", "At its size, the gap in r²SCAN is typically 20 to 40% too narrow, by our tests, and can be under half the real one."]}, "run_times": {"this_property": ["Our DFT code, r²SCAN DFPT permittivity and Born charges with their ground state (11 atoms, 100 k-points, 384-point k-mesh for the density and further k-points of its own for the field's response): 65 s on 16 vCPUs (AMD EPYC).", "Our DFT code, RPA@r²SCAN dielectric matrix at one q-point with its ground state (11 atoms, 4 k-points, 1,027 empty bands, 150 eV screening cutoff): 67 s on 16 vCPUs (Intel Xeon).", "Our DFT code, DD-RSH-CAM single point (11 atoms, 64 k-points): 59 s on 16 vCPUs (AMD EPYC).", "Our DFT code, DD-RSH-CAM's screened stand-in single point with band energies (11 atoms, 64 k-points, bands at 4 k-points): 2.5 min on 16 vCPUs (AMD EPYC).", "Our DFT code, r²SCAN single point (11 atoms, 32 k-points): 10 s on 4 vCPUs (AMD EPYC).", "Our DFT code, HSE06 single point with band energies (11 atoms, 64 k-points, bands at 4 k-points): 1.8 min on 16 vCPUs (AMD EPYC).", "Our DFT code, r²SCAN single point with band energies (11 atoms, 72 k-points, bands at 4 k-points): 13 s on 4 vCPUs (AMD EPYC).", "Our DFT code, r²SCAN DFPT Γ-point phonons, permittivity and Born charges with their ground state (11 atoms, 100 k-points, 384-point k-mesh for the density and further k-points of its own for the field's response): 87 s on 16 vCPUs (AMD EPYC).", "pydefect, finite-size charge corrections, 28 runs: 2 to 3 s each on 4 vCPUs, summing to 62 s.", "Its runs, timed or not, include those on the perfect crystal, and the semilocal search for the defect's structures."]}}